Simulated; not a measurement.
{"formula": "Ca2SiO4", "space_group": "I4/mmm", "property": "vacancy", "of": {"defect": "Si vacancy", "charge": 0}, "method": {"name": "r²SCAN supercell, relaxed in a fixed cell", "program": "dft", "known_error": "In 25 pure metals the vacancy's energy was 0.3 eV from the measured one on average and up to 1.1 eV off, and five vacancies other than O's in compounds with a gap were 0.2 to 1.1 eV too low; no alloy or metallic compound was checked, and of magnetic compounds only two oxides, whose O vacancies were 0.3 and 0.9 eV too high."}, "notes": ["It is in a supercell of 84 atoms that repeats every 10.1 Å.", "In the compound the chemical potential of Si is at most its element's, and wherever it is lower, the vacancy costs less by as much.", "Only the neutral defect was calculated, though in a crystal with a gap a charged one may cost less.", "The remaining notes are on the crystal's structure and ground state.", "The gap in r²SCAN is typically 20 to 30% too narrow, by our tests."], "caution": "Some of these results are doubtful; see the notes after them.", "structure": {"cell": {"a": 3.567, "c": 11.637}, "sites": [["Ca", "4e", 0, 0, 0.3538], ["Si", "2a", 0, 0, 0], ["O", "4c", 0, 0.5, 0], ["O", "4e", 0, 0, 0.1553]], "relaxed_in": "r²SCAN", "starting_structure": "a calculated one from the Materials Project"}, "values": {"formation_energy_with_its_atom_put_in_its_element_eV": 13.28, "the_same_with_no_atom_moved_eV": 15.27, "element_as": "Si (space group Fd-3m)", "change_of_net_moment_muB": 2.0}, "ground_state": {"method": "r²SCAN", "program": "dft", "energy_above_hull_meV_per_atom": 153, "magnetic_order": "none"}, "notes_on_the_results": {"notes": ["Relaxing moves the nearest atoms: 6 O by 0.11 to 0.31 Å outwards. That counts only the distance from the site, and the whole move is up to 2.17 Å. The distances that shorten by 0.4 Å or more, to under 3.6 Å, are 1 Ca–O from 4.49 to 2.43 Å, 1 O–O from 2.54 to 1.33 Å, 2 Ca–O from 4.34 to 3.19 Å, 1 Ca–O from 4.49 to 3.49 Å, 2 O–O from 4.39 to 2.93 Å, 1 O–O from 3.35 to 2.94 Å and 1 more, which may include new bonds.", "The crystal's gap in r²SCAN is 4.92 eV, and the vacancy leaves 1.0 empty states in it, about 0.8 eV above the valence band, and 1.0 empty states about 0.3 eV above the valence band. Further empty levels lie down to about 0.1 eV under the conduction band.", "Many real oxides, nitrides and halides trap a hole on one or two anions beside a cation's vacancy, and a functional without exact exchange tends to spread it. So such a vacancy's empty levels may lie much deeper in the gap, and nothing here shows that it is a shallow acceptor.", "A learned potential (PET-OMat) gave DFT its first guess. It also pushed the atoms around this vacancy to look for other minima, and the lowest that it reached in that way led DFT to the form that counts. Such a search can miss a still lower one. Seven further starting structures for DFT had a new bond or two between the vacancy's anions, or one anion moved into the empty site. Those gave no clearly lower form. Also relaxed: the same site from a starting structure with an anion in the empty site, 0.10 eV higher (its largest move is O's 1.43 Å, its shortest new contact is O–O at 1.44 Å and its highest filled level lies about 0.3 eV above the valence band); the same site from its first guess, 0.32 eV higher (its largest move is O's 0.24 Å); the same site from a starting structure with bonded anions, 0.89 eV higher (its largest move is O's 0.61 Å and its shortest new contact is O–O at 1.34 Å); the same site from a starting structure with an anion in the empty site, 1.31 eV higher.", "The remaining notes are on the crystal's structure and ground state.", "The crystal lies 153 meV per atom above another structure of this formula, a measured one (COD 9014595) in space group Pnma."]}, "run_times": {"this_property": ["The learned potential PET-OMat, relaxations of a supercell with a vacancy (83 atoms, 1 defect position): 97 s on 16 vCPUs (AMD EPYC).", "r²SCAN relaxation in a fixed cell, 17 runs (8 k-points): from 13 s (83 atoms, 5 steps) to 2.1 min (83 atoms, spin-polarised, 12 steps) on 16 vCPUs (AMD EPYC), summing to 16 min.", "r²SCAN single point, 32 runs (83 atoms): from 22 s (8 k-points, spin-polarised) to 1.7 min (3×3×3 k-mesh, spin-polarised) on 16 vCPUs, summing to 21 min.", "r²SCAN single point, 2 runs (7 atoms): 5 s (96 k-points) and 6 s (324 k-points) on 4 vCPUs (AMD EPYC).", "Together these used 10 vCPU-hours.", "Its runs, timed or not, include those on the perfect crystal, but not any shared ones behind its element's energy."]}}